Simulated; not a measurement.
{"formula": "Ag2Ni2AsO6", "space_group": "C2/m", "property": "surface energy and work function", "of": {"face": "(0 0 1)", "termination": "half a plane of Ag, with 3 O at 2.07 Å beneath it as cut"}, "method": {"name": "r²SCAN on a slab", "program": "dft", "known_error": "In our r²SCAN tests on four faces of Fe and Ni, work functions were 0.25 to 1.0 eV too low, and Fe's mean surface energy matched measurement; other magnets' are untested."}, "notes": ["The slab was started in the crystal's magnetic order, and no other was tried at the face.", "The surface stress is rough: in our test on one face of a metal, it went from 0.8 to 1.9 N/m with the mesh and the thickness.", "The moments are sizes, for each element's outermost atoms, however deep those lie. Each is within a sphere whose radius is about 0.4 of its atom's shortest bond, so a change in that bond at the face changes the value by that alone.", "The cut leaves half of one plane on each side, and a face that ends in a whole plane can have very different values.", "The cut breaks 13.7 Ag–Ag (2.84 to 2.95 Å) and 9.1 Ag–O (2.10 Å) bonds per nm², for the two new faces together.", "The slab's atoms weren't shaken in DFT, so any distortion that orders the orbitals at the face may have been missed. In our tests with a U on six faces whose ions have a choice of orbitals, shaking lowered two surface energies, by 12 and 23%.", "The slab is bare and stoichiometric. A learned potential (PET-OMat) chose its cut and starting positions, from which r²SCAN relaxed it. A reconstruction may have been missed, and no other thickness was tried.", "The remaining notes are on the crystal's structure and ground state.", "Without a U, r²SCAN can turn an insulating oxide or halide with moments into a metal.", "r²SCAN can give a metal moments that are too large, or that the real one lacks, and can choose the wrong order."], "caution": "Some of these results are doubtful; see the notes after them.", "structure": {"cell": {"a": 4.974, "b": 8.836, "c": 6.19, "beta": 98.28}, "sites": [["Ag", "4g", 0, 0.1605, 0], ["Ni", "4h", 0, 0.3369, 0.5], ["As", "2c", 0, 0, 0.5], ["O", "4i", 0.331, 0, 0.6622], ["O", "8j", 0.1309, 0.156, 0.3375]], "relaxed_in": "r²SCAN", "starting_structure": "a calculated one from the Alexandria database", "slab": {"atoms": 22, "thickness_A": 12.3, "surface_cell": {"a": 4.97, "b": 5.07, "gamma": 60.6}}}, "values": {"surface_energy_J_per_m2": 0.96, "work_function_eV": null, "tensile_surface_stress_averaged_over_directions_N_per_m": 0.1, "outer_atoms_move_out_from_slab_middle_A": {"Ag": -0.46}, "moment_within_spheres_of_topmost_atoms_μB": {"Ni": {"least": 1.01, "greatest": 1.53}}, "their_moment_within_spheres_in_the_crystal_μB": {"Ni": 1.34}}, "ground_state": {"method": "r²SCAN", "program": "dft", "energy_above_hull_meV_per_atom": 35, "magnetic_order": "ferromagnetic", "kind_of_order_is_decided_in_this_method": false}, "notes_on_the_results": {"notes": ["The crystal has next to no gap, but the slab has one of 0.21 eV, and its Fermi level is taken at the middle of that. So its levels are unreliable, and aren't given as values.", "Relaxing moves Ag atoms by up to 1.3 Å, so the values are of a face that has rearranged, and may no longer end as it was cut.", "In r²SCAN+U (U = 2.4 eV on Ni) the crystal is a metal. Here it's relaxed and cut without the U, which our slabs keep only for closed shells, or for magnets with a clear gap. The slab's d or f electrons may still have settled in other orbitals than the crystal's, which isn't checked directly.", "The remaining notes are on the crystal's structure and ground state.", "The magnetic order is undecided, since the lowest states are too close to rank with confidence.", "The ground state's Fermi level lies about 0.3 eV below a gap of about 1.1 eV, with 1 hole between them for every 11 atoms."]}, "run_times": {"this_property": ["The learned potential PET-OMat, first guess at the structure, which DFT may not use (11 atoms): 10 s on 4 vCPUs (AMD EPYC).", "The learned potential PET-OMat, screening and relaxations of candidate slabs, 3 runs (at most 96 atoms): from 62 s (1 face) to 5.6 min (14 faces) on 16 vCPUs (AMD EPYC), summing to 8.0 min.", "r²SCAN relaxation in a fixed cell, 3 runs (spin-polarised, cell with vacuum): from 3.3 min (33 atoms, 48 k-points, 10 steps) to 4.6 min (55 atoms, 25 k-points, 7 steps) on 16 vCPUs (Intel Xeon), summing to 11 min.", "r²SCAN single point, 6 runs (spin-polarised): from 48 s (11 atoms, 11×11×11 k-mesh) to 5.2 min (55 atoms, 56 k-points, cell with vacuum) on 16 vCPUs (Intel Xeon), summing to 15 min.", "r²SCAN single point with band energies (22 atoms, 121 k-points, bands at 38 k-points, spin-polarised, cell with vacuum): 2.9 min on 16 vCPUs (Intel Xeon).", "Together these used 10 vCPU-hours.", "These runs were for 3 cuts of its faces together."]}}